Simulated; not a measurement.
{"formula": "Fr4Ag3F10", "space_group": "I4/mmm", "property": "electric field gradients and quadrupole couplings", "method": {"name": "r²SCAN", "program": "dft", "known_error": "In our tests on 74 crystals, none a known magnet or with a U, 83 quadrupole couplings lay typically 10% from the measured ones, but small ones can be far off, and in four salts with nearly degenerate d orbitals Fe's Mössbauer splittings were mostly 1.6 to 3 times too large."}, "notes": ["The gradients are those of the magnetic state, whose order, uneven filling of the orbitals or slight distortion can give a site a gradient or an asymmetry that the structure's symmetry forbids.", "The values leave out spin–orbit coupling.", "The remaining notes are on the crystal's structure and ground state.", "Rough estimates, from structures that learned potentials relaxed, put some other structures of this formula higher, and DFT didn't calculate them.", "Nearly all the compounds of Fr from which the hull is built are copies of like elements' compounds, so a missing competing phase is likelier than usual.", "Without a U, r²SCAN can turn an insulating oxide or halide with moments into a metal.", "r²SCAN can give a metal moments that are too large, or that the real one lacks, and can choose the wrong order."], "caution": "Some of these results are doubtful; see the notes after them.", "structure": {"cell": {"a": 4.507, "c": 32.547}, "sites": [["Fr", "4e", 0, 0, 0.298], ["Fr", "4e", 0, 0, 0.4325], ["Ag", "2a", 0, 0, 0], ["Ag", "4e", 0, 0, 0.1355], ["F", "4c", 0, 0.5, 0], ["F", "4e", 0, 0, 0.0699], ["F", "4e", 0, 0, 0.201], ["F", "8g", 0, 0.5, 0.1367]], "relaxed_in": "r²SCAN", "starting_structure": "a guess, made by putting other elements into another crystal's structure, with its cell estimated from like compounds, by learned potentials and a fit to DFT's volumes"}, "values": {"sites": null}, "ground_state": {"method": "r²SCAN", "program": "dft", "energy_above_hull_meV_per_atom": 17, "magnetic_order": "ferromagnetic", "kind_of_order_is_decided_in_this_method": false}, "notes_on_the_results": {"notes": ["The gradients are for atoms at rest. Vzz is the tensor's principal value of largest size, in 10²¹ V/m², and η its asymmetry. A site's number counts its element's sites in the structure's order. None is given as a value, since a gradient at Ag didn't settle.", "The gradient at Ag1 didn't settle, since its Vzz of about +0.51 changes by 0.94 on a coarser mesh of k-points.", "At Ag2, Vzz = +6.46 along c (towards a neighbouring F) and η = 0.", "By Löwdin's projections, Ag2's d orbitals hold 9.39 electrons, and dxy + dx²−y² − (dxz + dyz)/2 − dz² is +0.22, with z along the axis of Vzz. These counts move charge from anions to cations, so they compare only between sites with like neighbours, and to about 0.03 electron. A positive imbalance makes Vzz more positive, but uneven p orbitals, which aren't counted, often outweigh it.", "Vzz at other sites: Fr1 +0.89, Fr2 −0.07, F1 +15.2, F2 +16.9, F3 +10.7, F4 +13.9. Vzz at Fr2 is unsure, since it changes much with the k-points.", "At another element's site that isn't called unsure, a coarser mesh of k-points may change the gradient by up to a quarter, or by 0.04 × 10²¹ V/m² where it is small.", "The remaining notes are on the crystal's structure and ground state.", "The magnetic order is undecided, since the lowest states are too close to rank with confidence."]}, "run_times": {"this_property": ["r²SCAN single point with electric field gradients, 2 runs (17 atoms, spin-polarised): 65 s (256 k-points) and 2.0 min (675 k-points) on 16 vCPUs (Intel Xeon).", "r²SCAN single point (17 atoms, 256 k-points, spin-polarised): 88 s on 16 vCPUs (Intel Xeon).", "Together these used 73 vCPU-minutes."]}}